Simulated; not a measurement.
{"formula": "MgAu5Ga", "space_group": "P4/mmm", "property": "surface energy and work function", "of": {"face": "(1 0 0)", "terminations": ["MgAu2, with Au3Ga at 2.12 Å beneath it as cut", "Au3Ga, with MgAu2 at 2.12 Å beneath it as cut"]}, "method": {"name": "r²SCAN on a slab", "program": "dft", "known_error": "In our r²SCAN tests, work functions were 0.2 eV too low on average and up to 0.7 (37 faces of 16 crystals), and five elements' mean surface energies within 21% of measurement; compounds' are untested."}, "notes": ["The surface stress is rough: in our test on one face of a metal, it went from 0.8 to 1.9 N/m with the mesh and the thickness.", "The cut breaks 20.2 Au–Au (2.89 to 2.99 Å), 13.5 Mg–Au (2.89 to 2.99 Å) and 6.7 Au–Ga (2.61 Å) bonds per nm², for the two new faces together.", "The slab's two sides differ, so its energy and stress are their means, and any pair of numbers is in the order of the terminations.", "The slab is bare and stoichiometric. A learned potential (PET-OMat) chose its cut and starting positions, from which r²SCAN relaxed it, with its middle held. A reconstruction may have been missed, and no other thickness was tried.", "The values leave out spin–orbit coupling."], "structure": {"cell": {"a": 4.231, "c": 7.003}, "sites": [["Mg", "1a", 0, 0, 0], ["Au", "1c", 0.5, 0.5, 0], ["Au", "4i", 0, 0.5, 0.2812], ["Ga", "1d", 0.5, 0.5, 0.5]], "relaxed_in": "r²SCAN", "starting_structure": "a calculated one from the Alexandria database", "slab": {"atoms": 28, "thickness_A": 16.9, "surface_cell": {"a": 4.23, "b": 7.0, "gamma": 90.0}}}, "values": {"mean_surface_energy_J_per_m2": 0.96, "work_function_eV": [4.5, 4.78], "mean_tensile_surface_stress_averaged_over_directions_N_per_m": 1.6, "outer_atoms_move_out_from_slab_middle_A": [{"Mg": -0.07, "Au": -0.01}, {"Au": {"least": -0.16, "greatest": -0.02}, "Ga": 0.1}]}, "ground_state": {"method": "r²SCAN", "program": "dft", "energy_above_hull_meV_per_atom": 21, "magnetic_order": "none"}, "notes_on_the_results": {"notes": ["Another cut of this face gives 0.93 J/m²."]}, "run_times": {"this_property": ["The learned potential PET-OMat, first guess at the structure, which DFT may not use (7 atoms): 8 s on 4 vCPUs (Intel Xeon).", "The learned potential PET-OMat, screening and relaxations of candidate slabs, 3 runs (at most 112 atoms): from 33 s (1 face) to 4.5 min (13 faces) on 16 vCPUs, summing to 6.5 min.", "r²SCAN relaxation in a fixed cell (35 atoms, 28 k-points, cell with vacuum, 5 steps): 5 s on one H100 GPU.", "r²SCAN relaxation in a fixed cell, 4 runs (cell with vacuum): from 12 s (14 atoms, 81 k-points, 4 steps) to 79 s (56 atoms, 27 k-points, 5 steps) on 16 vCPUs, summing to 2.9 min.", "r²SCAN single point, 6 runs: from 28 s (7 atoms, 1,690 k-points) to 8.3 min (35 atoms, 60 k-points, cell with vacuum) on 4 vCPUs (Intel Xeon), summing to 14 min.", "r²SCAN single point, 4 runs: from 15 s (14 atoms, 832 k-points) to 88 s (56 atoms, 52 k-points, cell with vacuum) on 16 vCPUs (AMD EPYC), summing to 3.3 min.", "Together these used 4.3 vCPU-hours and 5 s of an H100.", "These runs were for 5 cuts of its faces together."]}}